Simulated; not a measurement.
{"formula": "YFeO3", "space_group": "Pnma", "property": "the electronic and static permittivities, Born charges and optical vibrations at Γ", "method": {"name": "the dielectric response, starting from the crystal as relaxed in HSEsol", "program": "our DFT code", "run_in": "HSEsol", "as_run": ["Our DFT code calculated the response to a field and the vibrations at Γ by perturbation theory in HSEsol, for the relaxed crystal, in its magnetic order. The force constants come from a coarser k-mesh than usual, on which soft polar vibrations come out too soft."], "by_quantity": ["birefringence: HSEsol, of the electrons alone, at long wavelengths; in size", "refractive index: HSEsol, of the electrons alone, at long wavelengths"], "in_general": "Perturbation theory gives the electronic permittivity and, except in most magnets, the Born charges. Where it can't take the ground state's functional, another stands in. Harmonic vibrations give the ions' part. Against measurements, r²SCAN's electronic permittivity was typically 5% off (HSE06's 2%), at worst 31% high or 66% low, and the top frequency 3%. Across 120 crystals, r²SCAN's static permittivity was typically 4% off below 20, and 21% above. Our DFT code gives the electrons' response and force constants. A repeat uses VASP. Our own scripts take slopes where runs give only forces or Berry phases, impose symmetry and sum rules, find the modes, and apply Gonze and Lee's formulas."}, "caution": "Some of these results are doubtful; see the notes after them.", "structure": {"cell": {"a": 5.545, "b": 7.537, "c": 5.23}, "sites": [["Y", "4c", 0.0693, 0.25, 0.481], ["Fe", "4a", 0, 0, 0], ["O", "4c", 0.4598, 0.25, 0.6116], ["O", "8d", 0.1958, 0.5574, 0.6931]], "relaxed_in": "HSEsol", "starting_structure": "a measured one from the Crystallography Open Database"}, "values": {"electronic_permittivity": 5.03, "static_permittivity": 24.8, "refractive_index": 2.243, "birefringence": 0.051, "lowest_optical_vibration_at_Γ_in_cm⁻¹": 100, "highest_vibration_at_Γ_without_the_longitudinal_shift_in_cm⁻¹": 682, "highest_vibration_at_Γ_with_the_longitudinal_shift_in_cm⁻¹": 682}, "notes_on_the_results": {"notes": ["Our DFT code calculated the response to a field and the vibrations at Γ by perturbation theory in HSEsol, for the relaxed crystal, in its magnetic order. The force constants come from a coarser k-mesh than usual, on which soft polar vibrations come out too soft.", "Electronic permittivity ε∞, with the ions held: 5.15 along a, 4.92 along b and 5.03 along c, with a mean of 5.03. Well below the gap and above the vibrations, the mean gives a refractive index of 2.243, and the birefringence is 0.051.", "Born charges in e, as means over directions: Y +3.81, Fe +4.01, O1 −2.62 (principal values −3.23, −2.70 and −1.93), O2 −2.60 (principal values −3.35, −2.32 and −2.13).", "Static permittivity, with the ions free and the cell held: 22.8 along a, 26.5 along b and 25.1 along c, with a mean of 24.8. Of the 19.8 that the ions add to the mean, 2.93 comes from the vibration at 257 cm⁻¹ (kinetic energy 64% Fe and 33% O), 2.41 from that at 323 cm⁻¹ (56% Fe and 40% O) and 2.21 from that at 166 cm⁻¹ (51% Fe and 43% O). The lowest vibration that adds 0.1 or more is at 142 cm⁻¹ (63% Y and 31% Fe), and adds 0.14. The polar vibrations' mean frequency, weighted by what each adds and taken over inverse squares, is 240 cm⁻¹.", "Optical vibrations at Γ, without the longitudinal shift, run from 100 to 682 cm⁻¹, and number 57. The lowest one's kinetic energy is 63% Y, 21% O and 16% Fe, and the highest one's 100% O. With the field that a long polar wave brings, the polar vibrations reach 681 cm⁻¹ at most, so the highest frequency is still the 682 of one that isn't polar."]}, "run_times": {"this_calculation": ["Our DFT code, HSEsol DFPT Γ-point phonons with their ground state (20 atoms, 24 k-points, spin-polarised): 48 min on 32 vCPUs (Intel Xeon).", "Our DFT code, HSEsol single point (20 atoms, 24 k-points, spin-polarised): 77 s on 16 vCPUs (AMD EPYC).", "Our DFT code, HSEsol DFPT permittivity and Born charges with their ground state (20 atoms, 24 k-points, spin-polarised): 12 min on 32 vCPUs (Intel Xeon).", "Together these used 32 vCPU-hours."]}}